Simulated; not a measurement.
{"formula": "Ce3RuSn6", "space_group": "Cmcm", "property": "magnetic moments under pressure", "method": {"name": "r²SCAN, from cells of slightly less and more volume with the shape and atoms relaxed, at 0 K", "program": "dft", "known_error": "In our tests of r²SCAN on three strongly magnetic metals, the net moment's fall with pressure was within 12% of the measured one in two of them, but three times too small in YFe₂, and in 29 crystals whose d ln m/d ln V was 1 or more, another meta-GGA found no magnetic order in half, and typically differed by a factor of two in the rest."}, "notes": ["The values leave out spin–orbit coupling.", "The remaining notes are on the crystal's structure and ground state.", "r²SCAN leaves the 4f electron of trivalent Ce at the Fermi level, which can make an insulator a metal. A partly filled 4f shell has several states in r²SCAN, and a calculation can end in one that is up to 0.1 eV per atom above the lowest.", "r²SCAN can give a metal moments that are too large, or that the real one lacks, and can choose the wrong order."], "caution": "Some of these results are doubtful; see the notes after them.", "values": {"log_moment_slope_with_log_volume": null, "hydrostatic_bulk_modulus_GPa": null}, "structure": {"cell": {"a": 4.705, "b": 16.986, "c": 13.388}, "sites": [["Ce", "4c", 0, 0.1026, 0.25], ["Ce", "8f", 0, 0.1022, 0.594], ["Ru", "4c", 0, 0.3024, 0.25], ["Sn", "4c", 0, 0.4577, 0.25], ["Sn", "4c", 0, 0.7336, 0.25], ["Sn", "8f", 0, 0.2452, 0.0681], ["Sn", "8f", 0, 0.4331, 0.5776]], "relaxed_in": "r²SCAN", "starting_structure": "a calculated one from the Materials Project"}, "ground_state": {"method": "r²SCAN", "program": "dft", "energy_above_hull_meV_per_atom": 0, "magnetic_order": "antiferromagnetic", "kind_of_order_is_decided_in_this_method": false}, "notes_on_the_results": {"notes": ["Under pressure the cell's shape doesn't follow smoothly, so the numbers that follow may be far off, and don't count as results. With 2% less and more volume (steps of 0.02 in ln V), and the shape and atoms relaxed, in the same magnetic order, the pressure changes by +1.30 and −1.17 GPa, which is a bulk modulus of 61.8 GPa. Each 1% of volume changes a by 0.30%, b by 0.43% and c by 0.28%. The integral of the spin density's size, which is 0.35 μB per atom, changes by −1.43% when squeezed and by +1.36% when stretched, so d ln m/d ln V is 0.70.", "Its elastic constants didn't settle whether the structure is mechanically stable, and these results are for it with its symmetry kept.", "The remaining notes are on the crystal's structure and ground state.", "The magnetic order is undecided, since the lowest states are too close to rank with confidence."]}, "run_times": {"this_property": ["r²SCAN relaxation in a fixed cell, 3 runs (40 atoms, 90 k-points, spin-polarised): from 29 min (3 steps) to 66 min (6 steps) on 16 vCPUs, summing to 2.1 h.", "r²SCAN relaxation in a fixed cell, 6 runs (40 atoms, 90 k-points, spin-polarised): from 1.7 h (6 steps) to 4.2 h (7 steps) on 32 vCPUs (Intel Xeon), summing to 17 h.", "r²SCAN relaxation in a fixed cell, with its SCF unconverged, 6 runs (40 atoms, 90 k-points, spin-polarised): 30 to 46 min each on 16 vCPUs (Intel Xeon), summing to 3.6 h.", "Together these used 633 vCPU-hours."]}}